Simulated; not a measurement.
{"formula": "Sr2MnHfS5", "space_group": "Cmc2_1", "property": "relaxed structure and formation energy", "method": {"name": "r²SCAN", "program": "dft", "known_error": "On compounds other than oxides and halides in our tests, it missed measured formation enthalpies by 0.06 eV per atom and volumes by 1.6% on average. Its competing phases and elements may have used any of our builds. Put on one zero, their energies agreed within 0.13 meV per atom in nine of ten, but about one magnetic run in fifty ended in another state."}, "notes": ["A learned potential took the relaxation's first steps, and DFT finished it. No distortion of lower symmetry was looked for, except any that an order of spins or orbitals brings, so the crystal may be unstable against one.", "The values with spin–orbit coupling rest on a further run, with no atom moved and the spins started along c. All the others leave it out.", "The hull is built from a list of measured and predicted phases of these elements, in the same method. Most of those were relaxed by a learned potential and then loosely by DFT, which in a few left the potential's cell as it was.", "In our tests the cohesive energies of 22 transition metals missed by 0.4 eV per atom on average, and a compound carries its elements' errors in proportion.", "A label such as Sr1 counts that element's sites, in the structure's order.", "Our list of phases has no other structure of this formula, so none was compared.", "Its gap is called direct or indirect in the zone of the magnetic cell, which is twice as large as the crystal's primitive cell and folds its bands.", "r²SCAN can choose the wrong magnetic order, or give one to a crystal that really has none."], "caution": "Some of these results are doubtful; see the notes after them.", "values": {"formation_energy_eV_per_atom": -1.938, "energy_above_hull_meV_per_atom": 24, "cohesive_energy_eV_per_atom": 5.04, "band_gap_eV": 1.24, "gap_is_direct": false, "least_direct_gap_eV": 1.33, "density_g_per_cm3": 4.52, "volume_Å3_per_atom": 23.25, "magnetic_order": "antiferromagnetic", "kind_of_order_is_decided_in_this_method": true, "net_moment_μB_per_formula_unit": 0.0, "formation_energy_with_spin_orbit_eV_per_atom": -1.937, "band_gap_with_spin_orbit_eV": 1.23, "dimensions_of_bonding": 3, "is_polar": true, "nearest_neighbours_Å": {"Mn–S": 2.32, "Hf–S": 2.48, "Sr–S": 2.93}, "neighbours": {"Sr1": "8 S (6 at 2.93 to 3.20 and 2 at 3.71 Å)", "Sr2": "8 S at 2.94 to 3.43 Å", "Mn": "4 S (1 at 2.32, 2 at 2.37 and 1 at 2.49 Å) [MnS₄, with angles of 97, 99, 111 and 122°]", "Hf": "6 S (1 at 2.48, 1 at 2.58 and 4 at 2.61 Å) [HfS₆ octahedron, angles 83 to 97°]", "S1": "2 Mn at 2.37 Å, 1 Hf at 2.58 Å and 2 Sr at 3.20 and 3.43 Å", "S2": "2 Hf at 2.61 Å (97° apart) and 3 Sr (1 at 3.04 and 2 at 3.15 Å)", "S3": "1 Mn at 2.49 Å, 2 Hf at 2.61 Å and 3 Sr (1 at 3.13 and 2 at 3.71 Å)", "S4": "1 Hf at 2.48 Å and 4 Sr (2 at 3.00 and 2 at 3.08 Å)", "S5": "1 Mn at 2.32 Å and 4 Sr (2 at 2.93 and 2 at 2.94 Å)"}, "shortest_distances_of_other_pairs_Å": {"Mn–Hf": 3.43, "Sr–Hf": 3.9, "Sr–Sr": 3.9, "Mn–Mn": 3.9, "Hf–Hf": 3.9, "Sr–Mn": 4.0}, "lowest_mixture_of_other_formulas": [{"formula": "SrHfS3", "space_group": "Pnma", "share_of_atoms": 0.556, "formation_energy_eV_per_atom": -2.097, "structure_is_from": "OQMD"}, {"formula": "MnS", "space_group": "F-43m", "share_of_atoms": 0.222, "formation_energy_eV_per_atom": -1.12, "structure_is_from": "the Materials Project"}, {"formula": "SrS", "space_group": "Fm-3m", "share_of_atoms": 0.222, "formation_energy_eV_per_atom": -2.464, "structure_is_from": "the Materials Project"}], "energy_above_that_mixture_meV_per_atom": 24}, "structure": {"cell": {"a": 3.903, "b": 17.074, "c": 12.56}, "sites": [["Sr", "4a", 0, 0.1006, 0], ["Sr", "4a", 0, 0.1276, 0.3618], ["Mn", "4a", 0, 0.4412, 0.2281], ["Hf", "4a", 0, 0.2136, 0.6496], ["S", "4a", 0, 0.0641, 0.6208], ["S", "4a", 0, 0.2787, 0.0122], ["S", "4a", 0, 0.302, 0.286], ["S", "4a", 0, 0.3579, 0.6728], ["S", "4a", 0, 0.5009, 0.3945]], "relaxed_in": "r²SCAN", "before_relaxation": {"source": "a calculated one from the Alexandria database", "space_group": "Cmc2_1", "cell": {"a": 3.922, "b": 17.195, "c": 12.492}, "sites": [["Sr", "4a", 0, 0.1032, 0], ["Sr", "4a", 0, 0.1259, 0.361], ["Mn", "4a", 0, 0.4369, 0.2312], ["Hf", "4a", 0, 0.2114, 0.6505], ["S", "4a", 0, 0.0634, 0.6218], ["S", "4a", 0, 0.2808, 0.0134], ["S", "4a", 0, 0.3018, 0.2898], ["S", "4a", 0, 0.3557, 0.6727], ["S", "4a", 0, 0.4997, 0.3948]]}}, "notes_on_the_results": {"notes": ["Through its 8 S, Sr1 shares faces with 3 Sr, edges with 3 Sr, 2 Mn and 3 Hf, and corners with 4 Sr, 2 Mn and 3 Hf. Through its 8 S, Sr2 shares faces with 3 Sr and 1 Hf, edges with 3 Sr and 2 Hf, and corners with 4 Sr, 5 Mn and 2 Hf. Through its 4 S, Mn shares edges with 2 Sr and 2 Hf, and corners with 7 Sr and 2 Mn (Mn–S–Mn 111°). Through its 6 S, Hf shares a face with 1 Sr, edges with 5 Sr, 2 Mn and 2 Hf, and corners with 5 Sr.", "The formation energy is relative to fcc Sr (ferromagnetic in r²SCAN, unlike the real metal; the moments lower that metal by about 8 meV per Sr atom), antiferromagnetic δ-Mn (lower in r²SCAN than its usual form), hcp Hf and orthorhombic S₈.", "The MnS in the mixture lies 45 meV per atom below its usual form, which is in space group Fm-3m (COD 9008675).", "Without a U, the gap in r²SCAN of a compound with moments on an open d shell can be several times too narrow."]}, "run_times": {"relaxation_and_ground_state": ["The learned potential PET-OMat, first guess at the structure, which DFT may not use (18 atoms): 8 s on 4 vCPUs (AMD EPYC).", "r²SCAN single point (18 atoms, 24 k-points, spin-polarised): 46 s on 4 vCPUs (AMD EPYC).", "r²SCAN single point, 14 runs (spin-polarised): from 18 s (18 atoms, 81 k-points, light settings) to 64 s (36 atoms, 40 k-points, light settings) on 16 vCPUs (AMD EPYC), summing to 9.4 min.", "r²SCAN relaxation, 2 runs (spin-polarised, 7 steps): 42 s (18 atoms, 81 k-points) and 49 s (36 atoms, 12 k-points) on 16 vCPUs (AMD EPYC).", "r²SCAN single point with band energies, 4 runs (36 atoms, spin-polarised): from 39 s (8 k-points, bands at 12 k-points) to 3.8 min (48 k-points, bands at 64 k-points) on 16 vCPUs (AMD EPYC), summing to 9.6 min.", "r²SCAN+SOC single point with band energies (36 atoms, 8 k-points, bands at 12 k-points): 9.8 min on 16 vCPUs (AMD EPYC).", "Together these used 8.2 vCPU-hours."]}}